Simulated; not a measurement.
{"formula": "Ca3Zn3Te2O12", "space_group": "Ia-3d", "property": "point defect", "of": {"defect": "Li on Zn's site"}, "method": {"name": "HSE06 supercell at one k-point, with the atoms held where r²SCAN left them after a search in PBEsol, and corrected for its size", "program": "VASP 6.6.1, with our DFT code for the band gap and the permittivities, and pydefect 0.10.1 for the correction", "known_error": "Only two deep acceptors' levels were checked, which were 0.06 and 0.13 eV deeper than measured; it binds localised holes less deeply than our study in r²SCAN, by up to 2 eV in the widest gaps."}, "notes": ["Charges from +1 to −1 were calculated, in a supercell of 80 atoms whose images lie 10.9 Å apart. There, at one mean-value k-point, away from Γ, VASP relaxed nine defect structures with PBEsol, and then, with r²SCAN, the best at each charge that the defect held. A relaxation stops, often at its first step in the second functional, once it is predicted to gain under 4 meV more in the first or 8 meV in the second, and that gain is counted. One that runs out of steps may have up to 50 meV left. The size correction (after Kumagai and Oba) uses a static permittivity of 10.1.", "VASP then ran HSE06 on three of the defect's structures and on the perfect cell, with the atoms held. Those are the states that were stable in r²SCAN or might become so, and the hybrid hasn't tested any other charge. The valence-band top is the perfect cell's highest level, moved by r²SCAN's step from its k-point to the true top, and the gap of 4.2 eV is HSE06's by our DFT code. These values leave out spin–orbit coupling, which hardly changes the ground state's gap.", "This Li has no valence electron left to give once the defect's charge is −1, so at +1 the further holes are on the host's atoms. Only the nearest neighbours are listed, so longer bonds may be left out.", "The remaining notes are on the crystal's structure and ground state.", "The gap in r²SCAN is typically 20 to 30% too narrow, by our tests."], "caution": "Some of these results are doubtful; see the notes after them.", "values": {"host_band_gap_eV": 4.23, "stable_charges": [1, 0, -1], "further_charges_may_be_stable": true, "transition_levels": [{"charges": "+1/0", "above_valence_band_eV": 0.51, "below_conduction_band_eV": 3.72}, {"charges": "0/-1", "above_valence_band_eV": 0.71, "below_conduction_band_eV": 3.52}]}, "structure": {"cell": {"a": 12.575}, "sites": [["Ca", "24c", 0.125, 0, 0.25], ["Zn", "24d", 0.375, 0, 0.25], ["Te", "16a", 0, 0, 0], ["O", "96h", 0.0268, 0.0499, 0.6429]], "relaxed_in": "r²SCAN", "starting_structure": "a measured one from the Crystallography Open Database"}, "ground_state": {"method": "r²SCAN", "program": "our DFT code", "energy_above_hull_meV_per_atom": 0, "magnetic_order": "none"}, "notes_on_the_results": {"notes": ["As the Fermi level rises through the gap, the defect's charge goes from +1 to 0, then −1. (+1/0) lies 0.51 eV above the valence-band top and 3.72 eV below the conduction-band bottom. (0/−1) lies 0.71 eV above the valence-band top and 3.52 eV below the conduction-band bottom.", "Counting from the valence-band top, the study from r²SCAN's energies, in the same gap, has (0/−1) at 1.14 eV. That study's energy at a charge of 0 isn't plain r²SCAN's, whose self-interaction tends to spread a carrier. The trapped hole's energy is taken from its orbital, as calculated in the same structure without that carrier.", "At a charge of −1, it has 4 O at 1.92 Å, where Zn had 4 O at 1.93 Å. At a charge of 0, with one unpaired electron and 69% of the atoms' spin on one O, it has 4 O at 1.86 to 2.08 Å, where Zn had 4 O at 1.93 Å. At a charge of +1, it has 4 O at 1.85 to 2.01 Å, where Zn had 4 O at 1.93 Å, and lies 0.3 Å off the site, and one O atom has moved 1.0 Å off its site, and two O have formed a bond of 1.53 Å.", "With self-interaction taken out, the study in r²SCAN traps a hole 1.14 eV from the valence-band top, at a charge of 0. Methods can differ by half an eV or more on such a carrier, even on one structure.", "No starting structure put a second hole into the first one's distortion, so a state with two may lie lower than any here, which would deepen its level or add one.", "The charge 0 is stable by only 0.10 eV, which is within this method's error, so it may not be stable at all. In the study in r²SCAN, the last hole at a charge of +1 is bound hardly more deeply, if at all, than one that traps itself in the perfect crystal, which gains 0.45 eV with its self-interaction avoided. So it may belong or pass to the host, and that charge may not be stable. HSE06 often makes so wide a gap too narrow, by a few tenths of an eV or, in the widest, by over 2 eV, so levels may lie further from one edge or both than is given, and one just inside the true gap may be missed."]}, "run_times": {"this_property": ["Our DFT code, r²SCAN single point (80 atoms, 3×3×3 k-mesh): 11 s on 16 vCPUs (AMD EPYC).", "Our DFT code, HSE06 single point (80 atoms, 2×2×2 k-mesh): 2.8 min on 32 vCPUs (AMD EPYC).", "Our DFT code, r²SCAN single point with band energies (80 atoms, 3×3×3 k-mesh, bands at 4 k-points): 17 s on 16 vCPUs (AMD EPYC).", "Our DFT code, r²SCAN DFPT Γ-point phonons, permittivity and Born charges with their ground state (80 atoms, 3×3×3 k-mesh, further k-points of its own for the field's response): 24 min on 16 vCPUs (Intel Xeon).", "pydefect, finite-size charge corrections, 14 runs: 1 to 3 s each on 4 vCPUs, summing to 31 s.", "Its runs, timed or not, include those on the perfect crystal, and the semilocal search for the defect's structures."]}}